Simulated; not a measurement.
{"formula": "Rb3K4AgCl8", "space_group": "C2/m", "property": "band gap", "method": {"name": "HSE06, without phonons or spin–orbit coupling, but for the values that name the coupling", "program": "dft"}, "notes": ["Whether the gap is direct is left open, since the calculated cell is nearly 4 copies of a smaller one, whose bands it folds together."], "structure": {"cell": {"a": 15.325, "b": 8.85, "c": 8.817, "beta": 124.77}, "sites": [["Rb", "2a", 0, 0, 0], ["Rb", "4e", 0.25, 0.25, 0], ["K", "2c", 0, 0, 0.5], ["K", "2d", 0, 0.5, 0.5], ["K", "4f", 0.25, 0.25, 0.5], ["Ag", "2b", 0, 0.5, 0], ["Cl", "4i", 0.2483, 0, 0.7389], ["Cl", "4i", 0.255, 0, 0.265], ["Cl", "8j", 0.0045, 0.2753, 0.2379]], "relaxed_in": "r²SCAN+rVV10", "starting_structure": "a calculated one from the Alexandria database"}, "values": {"band_gap_eV": 4.8, "gap_type": null, "least_direct_gap_eV": null, "band_gap_with_spin_orbit_eV": 4.77}, "ground_state": {"method": "r²SCAN+rVV10", "program": "dft", "energy_above_hull_meV_per_atom": 43, "band_gap_eV": 3.73, "magnetic_order": "none"}, "notes_on_the_results": {"notes": ["The gap with spin–orbit coupling is HSE06's, less the 0.03 eV that the coupling takes from the gap in r²SCAN on this structure."], "on_the_method": {"known_error": "In our tests on ten ionic halides to which it gave 4 to 6 eV, HSE06 was 1.1 to 2.6 eV narrower than the measured band gap."}}, "run_times": {"this_property": ["HSE06 single point with band energies (16 atoms, 16 k-points, bands at 3 k-points): 43 s on 16 vCPUs (Intel Xeon).", "r²SCAN single point (16 atoms, 24 k-points): 22 s on 4 vCPUs (Intel Xeon).", "r²SCAN single point (16 atoms, 72 k-points): 9 s on 16 vCPUs (Intel Xeon).", "r²SCAN single point with band energies (16 atoms, 24 k-points, bands at 65 k-points): 14 s on 16 vCPUs (Intel Xeon).", "r²SCAN single point with band energies (16 atoms, 24 k-points, bands at 11 k-points): 24 s on 4 vCPUs (Intel Xeon).", "r²SCAN+SOC single point with band energies (16 atoms, 24 k-points, with a search for the band edges over many further k-points): 22 s on 16 vCPUs (Intel Xeon).", "Together these used 27 vCPU-minutes.", "Of these, the runs added for a study of the band edges with spin–orbit coupling (methods run: r²SCAN, r²SCAN+SOC) used 15 vCPU-minutes.", "A calculation may also rest on runs that weren't added for it."]}}